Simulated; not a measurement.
{"formula": "Rb3K2BaBr6", "space_group": "C2/m", "property": "optical response and colour of a metal", "method": {"name": "r²SCAN+rVV10", "program": "dft", "known_error": "In our tests on 21 metals, its reflectance near 633 nm missed the measured one by 4 percentage points in the median, but by 19 to 28 in copper, TiN and AuAl₂, and in an earlier test by 38 in VN."}, "notes": ["The spectrum is that of independent particles, without local fields or spin–orbit coupling. The free electrons' damping isn't calculated, but taken as 0.1 eV. The transitions between bands are smeared by 0.1 eV, and their lifetimes, which would smooth peaks and dips, are left out.", "A reflectance is a flat surface's at normal incidence, and the colour is that of its mirror reflection in daylight. They and ε are means over polarisations. The film is free-standing and has that mean ε, and the sunlight is AM1.5G. The sphere is far smaller than the wavelength, and a value for a range is a mean over photon energy. The dip is the lowest clear local minimum from 390 to 750 nm, and its place is only rough.", "The lowest plasmon is taken as the first energy at which ε₁ rises through zero with an ε₂ under 2, or under 5 if that zero is sharp. The strongest peak of energy loss can lie far higher."], "structure": {"cell": {"a": 20.886, "b": 4.618, "c": 9.847, "beta": 104.1}, "sites": [["Rb", "2a", 0, 0, 0], ["Rb", "4i", 0.332, 0, 0.6701], ["K", "4i", 0.3319, 0, 0.1615], ["Ba", "2c", 0, 0, 0.5], ["Br", "4i", 0.1613, 0, 0.5896], ["Br", "4i", 0.1694, 0, 0.0759], ["Br", "4i", 0.4972, 0, 0.2539]], "relaxed_in": "r²SCAN+rVV10", "starting_structure": "a calculated one from the Alexandria database"}, "values": {"unscreened_plasma_energy_of_free_electrons_eV": 1.83, "least_unscreened_plasma_energy_over_polarisations_eV": 1.33, "polarisation_of_plasmon_and_onset": "in the direction in which the crystal conducts best", "lowest_plasmon_eV": 1.43, "interband_onset_eV": 5.89, "width_of_clear_window_above_plasmon_eV": 4.47, "reflectance_percent": {"450 nm": 4, "550 nm": 3, "633 nm": 2, "650 nm": 2}, "permittivity_at_633_nm": {"ε1": 1.5, "ε2": 0.35}, "dip_in_reflectance": {"wavelength_nm": 610, "reflectance_percent": 2}, "interband_ε2": {"0.5 eV": 0.55, "0.75 eV": 0.24, "1 eV": 0.23, "1.25 eV": 1.4, "1.5 eV": 0.91, "2 eV": 0.26, "3 eV": 0.11, "5 eV": 0.03}, "colour_CIELAB": {"L*": 19, "a*": -2, "b*": -9, "C*": 9}, "sunlight_absorbed_by_an_opaque_piece_percent": 83, "daylight_through_a_10_nm_film_percent": 97, "width_of_hyperbolic_range_eV": 0.38, "absorption_of_a_small_sphere_in_water_um2_per_um3": {"400 to 700 nm": 2.0, "700 to 1350 nm": 11}, "mean_interband_ε2_from_800_to_2500_nm": 0.69}, "ground_state": {"method": "r²SCAN+rVV10", "program": "dft", "energy_above_hull_meV_per_atom": 57, "magnetic_order": "none"}, "notes_on_the_results": {"notes": ["The free electrons' plasma energy is 1.83 eV (2.4 along b, 1.6 along c and 1.3 perpendicular to the bc plane). The plasmon is given for light polarised in the direction in which the crystal conducts best. With the transitions between bands, the lowest plasmon lies at 1.43 eV, where that polarisation's ε₁ rises through zero and ε₂, with the free electrons' part, is 0.33.", "Up to 8 eV, the mean ε₂ of the transitions between bands has local peaks of 1.9 at 1.4 eV and 4.0 at 7.5 eV. For light polarised in the direction in which the crystal conducts best, the ε₂ of the transitions between bands first reaches 1 at 5.89 eV. It stays under 1 from the plasmon up to 5.89 eV, which is a clear window of 4.47 eV.", "At 633 nm, depending on the polarisation, the reflectance runs from 1 to 3%, a contrast of 3 points by the unrounded values.", "Between 0.5 and 5 eV, a small sphere of it in water absorbs with its most prominent peak at 0.95 eV, where its cross-section for each volume is 47 μm² per μm³ and ε is −3.4 + 0.73i for the polarisation that absorbs most. The sphere's plasmon needs ε₁ near −3.5 and a small ε₂.", "From 0.90 eV to 1.28 eV the crystal is hyperbolic: ε₁ is negative for one polarisation and positive for another, and in both larger in size than ε₂. The loss matters least at 1.04 eV, where ε is −2.4 + 0.59i along b and 2.0 + 0.49i at 17° from c. Its lower end is set by the positive ε₁, and just beyond it ε is 0.54 + 0.56i at 21° from c. Its upper end is set by the positive ε₁, and just beyond it ε is 1.4 + 1.4i perpendicular to the bc plane.", "The remaining notes are on the crystal's structure and ground state.", "The ground state's Fermi level lies about 0.7 eV above a gap of about 4.7 eV, with 1 electron between them for every 12 atoms."]}, "run_times": {"this_property": ["r²SCAN+rVV10 single point with independent-particle optics (12 atoms, 160 k-points, 80-point k-mesh for the optics, 176 bands, k·p interpolation between the k-points): 78 s on 16 vCPUs (Intel Xeon)."]}}